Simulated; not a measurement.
{"formula": "Na5PS4Cl2", "space_group": "Amm2", "property": "spin–orbit splittings at the band edges", "method": {"name": "r²SCAN with spin–orbit coupling", "program": "dft", "known_error": "In our tests on 11 semiconductors with no atom heavier than tellurium, r²SCAN's split-off energies were typically 5% under the measured ones (in Carrier and Wei, arXiv:cond-mat/0403409), while its gaps are usually too narrow, and its spin splittings have had only one test against measurement (Sakano et al., arXiv:1205.3005)."}, "notes": ["The bands, and so the gap, were made self-consistent with spin–orbit coupling, with no atom moved.", "Coordinates of k are in the reciprocal axes of the conventional cell.", "The remaining notes are on the crystal's structure and ground state.", "The gap in r²SCAN is typically 20 to 30% too narrow, by our tests."], "values": {"r²SCAN_gap_without_the_coupling_eV": 3.13, "r²SCAN_gap_with_the_coupling_eV": 3.13, "valence_top_at": "zone-boundary point k = (0.5, 1, 0)", "conduction_bottom_at": "zone-boundary point k = (0, 1, 0)", "valence_spin_splitting_meV": 0, "valence_spin_splitting_coefficient_α_eV_Å": "under 0.05", "conduction_spin_splitting_meV": 0, "conduction_spin_splitting_coefficient_α_eV_Å": "under 0.05"}, "structure": {"cell": {"a": 8.069, "b": 10.643, "c": 6.688}, "sites": [["Na", "2a", 0, 0, 0], ["Na", "8f", 0.2577, 0.1957, 0.4876], ["P", "2b", 0.5, 0, 0.9764], ["S", "4c", 0.2944, 0, 0.7952], ["S", "4e", 0.5, 0.1548, 0.1602], ["Cl", "4d", 0, 0.1997, 0.2314]], "relaxed_in": "r²SCAN", "starting_structure": "a calculated one, made by putting other elements into a structure from the Materials Project or the Crystallography Open Database and relaxing it with the learned potential PET-OMat"}, "ground_state": {"method": "r²SCAN", "program": "dft", "energy_above_hull_meV_per_atom": 40, "magnetic_order": "none"}, "notes_on_the_results": {"notes": ["Without the coupling, neither edge is a threefold level that lies clear of the other bands, so no split-off energy is given.", "Spins at the valence edge: the band's two branches lie within 1 meV of each other. Near the zone-boundary point k = (0.5, 1, 0) they have no splitting that is linear in k, or one with a coefficient under 0.05 eV Å. The fit gives about 0.014, which is too small to be resolved here.", "Spins at the conduction edge: the band's two branches lie within 1 meV of each other. Near the zone-boundary point k = (0, 1, 0) they have no splitting that is linear in k, or one with a coefficient under 0.05 eV Å. The fit gives about 0.005, which is too small to be resolved here."]}, "run_times": {"this_property": ["r²SCAN+SOC single point with band energies (12 atoms, 45 k-points, with a search for the band edges over many further k-points): 47 s on 16 vCPUs (Intel Xeon)."]}}